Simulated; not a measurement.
{"formula": "Sr12Ti8O27", "space_group": "P-1", "property": "magnetic ground state among collinear orders", "method": {"name": "r²SCAN+U (U = 1.4 eV on Ti)", "program": "dft", "known_error": "On oxides and halides with a U in our tests, it told rightly whether a magnet has a net moment or is an antiferromagnet in 158 of 184, missed measured ordered moments by 0.3 μB on average, and gave an order to 10 of 11 that really have none. Its competing phases and elements may have used any of our builds. Put on one zero, their energies agreed within 0.13 meV per atom in nine of ten, but about one magnetic run in fifty ended in another state."}, "notes": ["The moments are spins alone, and a site's is that within a sphere whose radius is about 0.4 of its atom's shortest bond.", "A label such as Ti1 counts that element's sites, in the structure's order.", "A U can give moments to a compound with one d electron that really has none, as it does the metal SrVO₃, and VO₂, whose ions really pair."], "caution": "Some of these results are doubtful; see the notes after them.", "structure": {"cell": {"a": 7.874, "b": 8.79, "c": 10.513, "alpha": 94.76, "beta": 100.78, "gamma": 116.6}, "sites": [["Sr", "2i", 0.022, 0.3489, 0.3673], ["Sr", "2i", 0.1119, 0.7424, 0.9993], ["Sr", "2i", 0.2335, 0.163, 0.6321], ["Sr", "2i", 0.2522, 0.8357, 0.3612], ["Sr", "2i", 0.369, 0.2565, 0.9998], ["Sr", "2i", 0.4926, 0.6558, 0.6335], ["Ti", "2i", 0.0712, 0.0484, 0.1927], ["Ti", "2i", 0.1792, 0.4531, 0.8062], ["Ti", "2i", 0.3237, 0.5491, 0.1941], ["Ti", "2i", 0.4175, 0.9453, 0.7826], ["O", "1a", 0, 0, 0], ["O", "2i", 0.0567, 0.209, 0.8056], ["O", "2i", 0.072, 0.5481, 0.1933], ["O", "2i", 0.113, 0.4153, 0.6124], ["O", "2i", 0.1426, 0.0978, 0.3877], ["O", "2i", 0.1951, 0.955, 0.8203], ["O", "2i", 0.201, 0.3058, 0.1942], ["O", "2i", 0.2483, 0.4981, 0.0001], ["O", "2i", 0.3121, 0.7127, 0.8199], ["O", "2i", 0.3299, 0.0454, 0.1834], ["O", "2i", 0.348, 0.8999, 0.6042], ["O", "2i", 0.4017, 0.6068, 0.388], ["O", "2i", 0.4286, 0.4525, 0.8083], ["O", "2i", 0.4462, 0.8028, 0.1815]], "relaxed_in": "r²SCAN+U (U = 1.4 eV on Ti)", "starting_structure": "a guess, made by putting other elements into another crystal's structure, and relaxing or resizing it with learned potentials"}, "values": {"magnetic_order": "antiferromagnetic", "kind_of_order_is_decided_in_this_method": true, "net_moment_μB_per_formula_unit": 0.0, "site_moments_μB": {"Ti1": [0.48, -0.48], "Ti2": [0.06, -0.06], "Ti3": [0.06, -0.06]}, "list_of_orders": [{"order": "the ground state's order (spins opposed in all of the Ti1–Ti1 pairs at 3.91 Å, all at 6.82 Å, all at 7.88 Å and none at 8.79 Å)", "energy_meV_per_magnetic_atom": -15.2}, {"order": "spins opposed in all of the Ti1–Ti1 pairs at 3.91 Å, none at 6.82 Å, all at 7.88 Å and none at 8.79 Å", "energy_meV_per_magnetic_atom": -15.2}, {"order": "spins opposed in none of the Ti1–Ti1 pairs at 3.91 Å, all at 6.82 Å, all at 7.88 Å and none at 8.79 Å", "energy_meV_per_magnetic_atom": -14.8}, {"order": "spins opposed in none of the Ti1–Ti1 pairs at 3.91 Å, none at 6.82 Å, all at 7.88 Å and none at 8.79 Å", "energy_meV_per_magnetic_atom": -14.8}, {"order": "parallel spins", "energy_meV_per_magnetic_atom": 0}]}, "ground_state": {"method": "r²SCAN+U", "program": "dft", "energy_above_hull_meV_per_atom": 7}, "notes_on_the_results": {"notes": ["By their coarse meshes of k-points, the list's energies can be several meV off.", "The lowest calculated mixture of competing phases rests on the fitted energy of Ti, with which that metal's compounds are usually off by 0.1 eV for each of its atoms, and seldom by over 0.3. Alloys and other metal-rich compounds of Ti are left out in r²SCAN+U, and one of them might lower the mixture.", "Spins are opposed in all of the Ti1–Ti1 pairs at 3.91 Å. The spins form (−1 1 2) layers 1.2 to 3.1 Å apart, two up and two down. The pairs that O bridges at over 140° are Ti–O–Ti at 3.91 Å (180°), all opposed.", "This is the lowest state found from 17 collinear starts. The list's distances and energies, per magnetic atom, are from rougher runs with fewer k-points, on the structure relaxed from parallel spins. With the two compared states relaxed and with the full k-points, this state lies 14.2 meV per magnetic atom below parallel spins. The list leaves out further states, from −14.0 up. The atoms that count as magnetic here are 1/4 of the Ti.", "The electrons with a U may settle in several states, and this is the lowest that a search found in this cell."]}}